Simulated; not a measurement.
{"formula": "Ta6Nb3Au", "space_group": "P2_1/m", "property": "Bader charges", "method": {"name": "r²SCAN, with Bader's analysis of the density", "program": "our DFT code", "known_error": "In our tests on over 100 crystals, our DFT code's and VASP's mean charges of an element differed by 0.01 e in the median, and by about 0.3 e at most, in perchlorates, where our DFT code's match a calculation with all the electrons."}, "notes": ["Sites are numbered by element in the order of the structure's list, and are given only where an element's atoms differ by 0.05 e or more.", "A Bader charge is not an oxidation state: in a salt it's usually smaller, and in an alloy it also counts how the atoms share the space.", "Our own script averages the atoms' charges, and gives any maximum of the density on a bond between two like atoms of a non-metal or metalloid to those atoms.", "Electrons between the atoms, as in an electride, count as an atom's unless the density has a maximum there.", "The values leave out spin–orbit coupling."], "values": {"mean_charges_e": {"Ta": 0.19, "Nb": 0.16, "Au": -1.6}, "charges_of_unlike_sites_e": {"Ta1": 0.02, "Ta2": 0.42, "Ta3": 0.01, "Ta4": 0.15, "Ta5": 0.38, "Ta6": 0.13, "Nb1": 0.11, "Nb2": 0.21, "Nb3": 0.17}, "mean_basin_volumes_Å3": {"Ta": 17.7, "Nb": 16.8, "Au": 22.2}}, "structure": {"cell": {"a": 8.006, "b": 4.728, "c": 9.895, "beta": 107.27}, "sites": [["Ta", "2e", 0.042, 0.25, 0.3945], ["Ta", "2e", 0.2562, 0.25, 0.9991], ["Ta", "2e", 0.3458, 0.25, 0.2996], ["Ta", "2e", 0.4483, 0.25, 0.591], ["Ta", "2e", 0.6463, 0.25, 0.1944], ["Ta", "2e", 0.8677, 0.25, 0.8013], ["Nb", "2e", 0.1599, 0.25, 0.7021], ["Nb", "2e", 0.7471, 0.25, 0.4988], ["Nb", "2e", 0.9454, 0.25, 0.0971], ["Au", "2e", 0.5614, 0.25, 0.8839]], "relaxed_in": "r²SCAN", "starting_structure": "a calculated one from the Alexandria database"}, "ground_state": {"method": "r²SCAN", "program": "our DFT code", "energy_above_hull_meV_per_atom": 25, "magnetic_order": "none"}, "run_times": {"this_property": ["Our DFT code, r²SCAN single point with Bader charges (20 atoms, 270 k-points): 44 s on 16 vCPUs (AMD EPYC)."]}}